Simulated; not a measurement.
{"formula": "Zn2Ga2O5", "space_group": "R3m", "property": "electronic permittivity and Born charges", "method": {"name": "HSE06 perturbation theory, with the ions held, on the structure from r²SCAN", "program": "dft", "known_error": "In our tests of HSE06 on 19 crystals without moments, the electronic permittivity was typically 2% from the measured one, and at worst 35% too low."}, "notes": ["The indices and the reflectance, at normal incidence, hold well below the gap and above the vibrations, and the polarisability is by Clausius and Mossotti's relation. A single permittivity is a mean over directions, and the single index and the reflectance follow from the mean electronic permittivity. The principal indices are listed lowest first, and the birefringence is their spread.", "Tensors have x along a and y in the plane of a and b, and a Born tensor is that of the atom at its site's listed position, with a row for each direction of the field. An element's sites are numbered in the structure's order.", "The structure's stability wasn't tested in HSE06.", "The remaining notes are on the crystal's structure and ground state.", "The gap of an oxide of Zn, Cd, In or tetravalent Sn in r²SCAN is often half the real one."], "structure": {"cell": {"a": 3.176, "c": 33.635}, "sites": [["Zn", "3a", 0, 0, 0], ["Zn", "3a", 0, 0, 0.1598], ["Ga", "3a", 0, 0, 0.4133], ["Ga", "3a", 0, 0, 0.5798], ["O", "3a", 0, 0, 0.08], ["O", "3a", 0, 0, 0.2183], ["O", "3a", 0, 0, 0.3538], ["O", "3a", 0, 0, 0.4728], ["O", "3a", 0, 0, 0.9415]], "relaxed_in": "r²SCAN", "starting_structure": "a calculated one from the Alexandria database"}, "values": {"electronic_permittivity": 3.73, "refractive_index": 1.93, "principal_refractive_indices": [1.922, 1.936, 1.936], "birefringence": 0.013, "reflectance_below_the_gap": 0.101, "electronic_polarisability_Å3_per_formula_unit": 11.1, "electronic_permittivity_tensor": [[3.75, 0, 0], [0, 3.75, 0], [0, 0, 3.69]], "born_charges_e": [{"site": "Zn1", "mean": 2.1, "tensor": [[2.0, 0, 0], [0, 2.0, 0], [0, 0, 2.3]]}, {"site": "Zn2", "mean": 2.1, "tensor": [[2.0, 0, 0], [0, 2.0, 0], [0, 0, 2.29]]}, {"site": "Ga1", "mean": 3.08, "tensor": [[2.83, 0, 0], [0, 2.83, 0], [0, 0, 3.57]]}, {"site": "Ga2", "mean": 3.21, "tensor": [[3.63, 0, 0], [0, 3.63, 0], [0, 0, 2.37]]}, {"site": "O1", "mean": -2.08, "tensor": [[-2.23, 0, 0], [0, -2.23, 0], [0, 0, -1.78]]}, {"site": "O2", "mean": -2.14, "tensor": [[-2.12, 0, 0], [0, -2.12, 0], [0, 0, -2.16]]}, {"site": "O3", "mean": -2.07, "tensor": [[-2.0, 0, 0], [0, -2.0, 0], [0, 0, -2.21]]}, {"site": "O4", "mean": -2.07, "tensor": [[-1.99, 0, 0], [0, -1.99, 0], [0, 0, -2.22]]}, {"site": "O5", "mean": -2.14, "tensor": [[-2.13, 0, 0], [0, -2.13, 0], [0, 0, -2.16]]}]}, "ground_state": {"method": "r²SCAN", "program": "dft", "energy_above_hull_meV_per_atom": 89, "magnetic_order": "none"}, "notes_on_the_results": {"notes": ["The field's first k-mesh was too coarse, so HSE06's response is from a finer one."]}, "run_times": {"this_property": ["HSE06 single point (9 atoms, 49 k-points): 11 s on 16 vCPUs (AMD EPYC).", "HSE06 DFPT permittivity and Born charges with their ground state, 2 runs (9 atoms): 5.1 min (49 k-points) and 34 min (196 k-points) on 16 vCPUs (AMD EPYC).", "Together these used 10 vCPU-hours."]}}